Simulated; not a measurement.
{"formula": "BiAlRuO6", "space_group": "P4_2nm", "property": "refractive index and optical absorption", "method": {"name": "r²SCAN by independent particles, moved to HSE06's gap, without excitons, local fields, phonons or spin–orbit coupling", "program": "dft", "known_error": "We have no test on magnets, and in our tests on 54 other crystals with direct gaps over 1.2 eV, it missed the refractive index measured below the gap by 3% on average."}, "notes": ["Spin–orbit coupling, which is left out, may change the gap and this spectrum.", "The onsets share the error of HSE06's gap. In our one test on a magnet of a 4d or 5d metal HSE06's gap was about 2 eV wider than the measured one, and in 44 magnetic insulators of 3d metals it missed by 0.7 eV on average.", "The remaining notes are on the crystal's structure and ground state.", "The magnetic orders were compared without spin–orbit coupling, which is strong on Ru, and can change which is lowest.", "r²SCAN can choose the wrong magnetic order, or give one to a crystal that really has none."], "caution": "Some of these results are doubtful; see the notes after them.", "structure": {"cell": {"a": 4.628, "c": 9.343}, "sites": [["Bi", "2a", 0, 0, 0], ["Al", "2a", 0, 0, 0.3321], ["Ru", "2a", 0, 0, 0.6661], ["O", "4c", 0.177, 0.177, 0.4933], ["O", "4c", 0.1995, 0.1995, 0.1801], ["O", "4c", 0.2031, 0.2031, 0.82]], "relaxed_in": "r²SCAN", "starting_structure": "a calculated one from the Alexandria database"}, "values": {"refractive_index_at_long_wavelengths": 2.88, "electronic_permittivity": 8.29, "refractive_index_at_589_nm": 2.39, "refractive_index_at_589_nm_by_polarisation": {"across c": 2.94, "along c": 1.96}, "birefringence_at_long_wavelengths": 0.833, "birefringence_at_589_nm": 0.985, "abbe_number": null, "onset_of_direct_absorption_at_1_per_μm_eV": 1.5, "onset_above_band_gap_eV": 0.06, "onset_of_direct_absorption_at_10_per_μm_eV": 1.72, "direct_absorption_at_589_nm_per_μm": 24, "efficiency_of_an_ideal_solar_cell_0.5_μm_thick_by_direct_absorption_percent": 30.6}, "ground_state": {"method": "r²SCAN", "program": "dft", "energy_above_hull_meV_per_atom": 53, "magnetic_order": "antiferromagnetic"}, "notes_on_the_results": {"notes": ["Every transition is moved up by 0.92 eV, which makes the least direct gap 1.44 eV, as in HSE06. That is also its band gap.", "The transition across r²SCAN's least direct gap is forbidden or nearly so: its Kane energy 2|p|²/m is under 0.01 eV. The first transition at that point whose mean Kane energy is 1 eV or more lies 0.16 eV higher.", "Some polarisation reaches 1 per μm at 1.48 eV, and at 1.73 eV all of them do, a spread of 0.25 eV. By axis, it is first reached at 1.73 eV across c and 1.48 eV along c.", "Up to 8 eV, the mean ε₂, smoothed by 0.1 eV, has peaks of 10 at 2.0 eV, 5.6 at 2.9 eV and 6.8 at 3.9 eV.", "Light of 589 nm lies above the direct gap, so the index there is the real part of a complex one, which we haven't tested and which can change fast with the wavelength. The mean index doesn't rise from 656 nm to 486, where it is 4.13 and 2.85, so it has no Abbe number.", "Sunlight (AM1.5G) offers 31.2 mA/cm² above the band gap of 1.44 eV, of which a film 500 nm thick on a mirror, with no reflection at its front, absorbs 29.2. With only the radiative loss of a perfect absorber with that gap, a film's efficiency would be 30.6%. That is as uncertain as the absorption near the edge.", "The shift exceeds the gap that it corrects, so the strength of the absorption near the edge is uncertain. Where that absorption is strong, the index is uncertain too, even at long wavelengths. In a magnet one shift for all transitions is crude, and those within an ion's own shell, which colour many such crystals, are missing. With Bi, spin–orbit coupling could lower the edge by anything from almost nothing to about 1.2 eV, and no value from this spectrum is corrected for that. If p, d or f levels of Bi form a band edge, spin–orbit coupling mixes them, which can brighten a weak or forbidden transition, though not one that parity forbids, and can shrink the spread between polarisations.", "HSE06 can hold up moments and open a false gap in a compound of a 4d or 5d metal that is really a metal, as many ruthenates and molybdates are.", "The remaining notes are on the crystal's structure and ground state.", "The ground state's band edges weren't searched for again with spin–orbit coupling, so its gap with that may be too wide.", "Without a U, the gap in r²SCAN of a compound with moments on an open d shell can be several times too narrow."]}, "run_times": {"this_property": ["HSE06 single point with band energies (36 atoms, 32 k-points, bands at 3 k-points, spin-polarised): 2.0 min on 16 vCPUs (AMD EPYC).", "r²SCAN single point with independent-particle optics (36 atoms, 100 k-points, 50-point k-mesh for the optics, 253 bands, k·p interpolation between the k-points, spin-polarised): 1.7 min on 16 vCPUs (AMD EPYC).", "r²SCAN single point with independent-particle optics (36 atoms, 100 k-points, 1 k-point for the optics, 65 empty bands, spin-polarised): 34 s on 16 vCPUs (AMD EPYC).", "Together these used 69 vCPU-minutes."]}}